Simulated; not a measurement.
{"film": "amorphous In–Ga oxide (In:Ga = 3:1)", "defect": "an oxygen vacancy", "method": "Plane-wave PAW DFT in VASP 6.6.1, with the potentials In_d, Ga_d_GW, Zn, O and H, at 450 eV, in a periodic amorphous cell of about 72 metal atoms, made self-consistent at the one k-point (¼, ¼, ¼). Each run begins with a rough one in PBEsol, which in a charged cell gives a BRMIX warning, as it starts from neutral atoms. Every run is a single point at a structure that r²SCAN relaxed in our DFT code, in a cell that a learned potential had quenched. A defect's structure is a minimum from a search about one site. It needn't be the lowest there, nor its charge the stable one. The cell has one defect for about 100 O, and a uniform background cancels any charge. Its O are matched to the perfect film's by the least movement, which also names any vacant site, and a distance from the defect is from the nearest of that site and its H. r²SCAN and LAK are meta-GGAs, and HSE06 is a screened hybrid. A shift is a core electron's binding energy, as XPS sees it, less its element's mean in the perfect cell. An initial-state shift has no hole, and is that of the depth of r²SCAN's 1s level, for the metals too. A shift with the hole comes from the cost in total energy of taking an electron from one atom's O 1s, In 3d, Ga 2p or Zn 2p shell and out of the cell, while the valence electrons relax, without spin, and the atoms and the other core electrons are held. That cost less the 1s level's depth is set against its mean over eight O, or two atoms of that metal, drawn at random from the perfect cell, and the difference is added to the initial-state shift. A defect's cell is aligned with the perfect one on the levels of the half of the atoms that lie furthest from the defect. The atoms described are any hydroxyl's O, the nearest metal to any H on metal and, where electrons are trapped, the nearby metal or pair of metals whose spheres gain most s electrons in r²SCAN. Beside an H, those must also match the metals that hold the electrons in our DFT code. If that leaves no O or no metal, the most changed one is added, which is that within 4 Å whose 1s level the defect moves most, up or down. In, Ga and Zn count as bonded to O within 2.65, 2.35 and 2.5 Å, and to H within 2.45, 2.2 and 2.25, and H to O within 1.3.", "film's_making": "The film is modelled by 8 cubic, periodic and stoichiometric cells of 180 atoms, with no surface and no hydrogen of their own. A learned potential cooled each from a melt, at 10 K/ps from 1,900 to 700 K, at no pressure. r²SCAN relaxed the cells to zero pressure, though a cube keeps a shear stress of about 1 GPa, and aged them: it put a vacancy (neutral, and +2) or a proton at each O, or a hydride beside each metal atom, relaxed, undid that and relaxed again, and kept any form that was over 0.04 eV lower with no O–O or metal–metal bond. A wider search can still find lower ones. A sputtered or ALD film isn't made so, and its structure may differ.", "known_errors": "An initial-state shift can have the wrong sign beside a defect: in our first 450 or so defects, r²SCAN's hole added 0.4 to 1.0 eV at a hydroxyl, and took 0.3 to 1.0 eV from a metal with trapped electrons, 0.2 ± 0.1 from a hydride's metal and 0.1 ± 0.2 from an O beside a vacancy. Beside a charged defect that was alone, with no free carriers, the shifts would be roughly 0.2 eV higher for each positive charge and lower for each negative one, which can be 100% of them, and that isn't added. The few drawn atoms leave the zero of the shifts with a hole unsure by about 0.04 eV, or 8% of a shift of 0.5 eV. In five defects' cells, a cutoff of 600 eV or four k-points moved r²SCAN's shifts by at most 0.01 eV, or 2% of their mean size. Between gases, such shifts were within about 5% of those of PySCF with all electrons, though each metal had only two or three gases. No larger cell was tried, and no second code has repeated a film.", "lab_check": "Against hydroxyls' measured O 1s shifts in eight crystalline hydroxides and oxyhydroxides, r²SCAN's were 14% (0.16 eV) off on average, mostly too small, which passes our bar of 25%. LAK's and HSE06's were 12% off. In amorphous InGaZnO₄, ZnGa₂O₄ and ZnAl₂O₄, seven separations of O 1s from a metal's line, less the same in that metal's own oxide, were 92% (0.23 eV) off in r²SCAN, which misses that bar, though the sources themselves scatter by 0.1 to 0.3 eV. The shifts of metal–metal bonds in GaSe and InSe had the right sign and were 33% too small, but are too few for a test. No shift at a vacancy or a hydride was checked.", "series": "XPS shifts: oxygen vacancies in amorphous In–Ga oxide (In:Ga = 3:1)", "cell": {"name": "cell 7, site 156", "atoms_with_no_defect": "In54 Ga18 O108", "side_Å": 13.26, "film's_density_g/cm³": 6.51}, "charge": "0", "metals_about_the_vacant_site_in_the_perfect_film": "In4", "atoms_within_4_Å_of_the_defect_or_described_below,_by_their_numbers_in_this_cell,_xyz_in_Å": "the vacant site: 0.00 0.00 0.00; In 20: -0.03 -0.08 -1.74; In 49: 1.73 -1.20 0.74; In 14: 1.34 1.99 0.07; O 133: 0.22 -2.61 0.21; O 154: -0.86 1.86 1.73; O 126: -2.05 -0.85 -1.54; O 165: 0.95 -0.48 2.49; In 19: -2.30 -1.50 0.44; O 86: 1.63 1.28 -2.09; O 116: 3.03 0.58 0.38; O 110: 2.48 -1.60 -1.27; In 50: -0.98 0.23 3.10; O 160: -0.35 3.18 -0.66; O 131: 0.21 -1.84 -2.91; O 163: -2.23 -1.30 2.43; O 138: -2.66 2.13 -1.33; O 132: -0.76 1.32 -3.35; In 21: -2.51 2.68 0.63; O 114: 1.86 2.56 2.10; In 4: 3.41 0.33 -1.70; In 1: 1.20 -3.32 -1.65", "about_this_form": ["In r²SCAN this form's highest filled level lies over the conduction edge or within 0.3 eV of it, so in a larger cell the band may take its electrons."], "atoms": [{"line": "O 1s of atom 126", "is": "the most changed O within 4 Å", "neighbours_(and_how_many_O_each_metal_has)": "In at 2.10 Å (4 O), In at 2.17 Å (4 O), In at 2.18 Å (6 O), In at 2.25 Å (7 O)", "from_the_defect_Å": 2.7, "in_the_perfect_film": "In at 2.13 Å (6 O), In at 2.14 Å (5 O), In at 2.19 Å (6 O), In at 2.20 Å (7 O)", "moved_from_there_Å": 0.18, "initial-state_shift_in_r²SCAN_eV": 0.65, "of_which_the_change_from_the_perfect_film_eV": 0.29, "shift_with_the_hole_eV": {"r²SCAN": 0.19, "LAK": 0.15, "HSE06": 0.16}}, {"line": "In 3d of atom 20", "is": "a metal with a share of the trapped electrons", "neighbours": "O at 2.13, 2.17, 2.18 and 2.25 Å; nearest metal In at 3.07 Å", "from_the_defect_Å": 1.74, "in_the_perfect_film": "O at 2.06, 2.08, 2.11, 2.14 and 2.16 Å; nearest metal In at 3.24 Å", "moved_from_there_Å": 0.34, "s_electrons_gained_in_r²SCAN": 0.11, "initial-state_shift_in_r²SCAN_eV": 0.43, "of_which_the_change_from_the_perfect_film_eV": 0.38, "shift_with_the_hole_eV": {"r²SCAN": -0.49, "LAK": -0.5, "HSE06": -0.61}}, {"line": "In 3d of atom 14", "is": "a metal with a share of the trapped electrons", "neighbours": "O at 2.12, 2.18, 2.19, 2.22 and 2.29 Å; nearest metal In at 3.07 Å", "from_the_defect_Å": 2.4, "in_the_perfect_film": "O at 2.18, 2.19, 2.20, 2.23, 2.25, 2.35 and 2.58 Å; nearest metal In at 3.08 Å", "moved_from_there_Å": 0.23, "s_electrons_gained_in_r²SCAN": 0.05, "initial-state_shift_in_r²SCAN_eV": 0.32, "of_which_the_change_from_the_perfect_film_eV": 0.14, "shift_with_the_hole_eV": {"r²SCAN": -0.3, "LAK": -0.31, "HSE06": -0.39}}], "other_atoms_within_4_Å": {"columns": "the atom (and its neighbours), its distance from the defect in Å, its initial-state shift in r²SCAN, and the change in that from the perfect film, in eV", "rows": ["In 49 (5 O, was 6 O) 2.23 -0.22 0.36", "O 133 (In3, was In4) 2.63 0.44 0.08", "O 154 (In3, was In4) 2.68 -0.37 0.09", "O 165 (In3) 2.71 -0.26 0.19", "In 19 (4 O, was 6 O) 2.78 0.50 0.10", "O 86 (In4) 2.94 0.17 -0.07", "O 116 (In4) 3.11 0.14 0.14", "O 110 (In4) 3.21 -0.09 0.10", "In 50 (5 O) 3.26 -0.23 0.03", "O 160 (In3Ga) 3.27 -0.25 -0.03", "O 131 (In4) 3.46 0.10 -0.12", "O 163 (In3) 3.55 0.25 0.22", "O 138 (In2Ga) 3.65 -0.27 0.04", "O 132 (In2Ga2) 3.68 0.78 -0.14", "In 21 (6 O) 3.72 -0.02 0.06", "O 114 (In4) 3.80 0.14 0.09", "In 4 (5 O) 3.82 0.08 -0.03", "In 1 (6 O) 3.90 0.25 0.01"]}, "initial-state_shifts_in_r²SCAN_of_the_cell's_107_O": {"mean_change_from_the_perfect_film_of_the_13_within_4_Å_eV": 0.07, "greatest_eV": {"here": 0.89, "at_the_same_sites_in_the_perfect_film": 0.94}, "number_over_+0.8_eV": {"here": 1, "at_the_same_sites_in_the_perfect_film": 2}}, "mean_seconds_for_one_hole_on_16_vCPUs,_with_the_last_two_starting_from_r²SCAN's_orbitals": {"the start in PBEsol": 276, "r²SCAN": 405, "LAK": 594, "HSE06": 2848}, "run_times": ["r²SCAN ground state, with core levels and field gradients, in VASP, 2 runs (179 to 180 atoms): 576 to 654 s each on 16 vCPUs (Intel Xeon).", "single points with a core hole in r²SCAN, then LAK, then HSE06, in VASP, 3 runs (179 atoms): 3,613 to 4,911 s each on 16 vCPUs (AMD EPYC, Intel Xeon).", "LAK ground state, with core levels and field gradients, in VASP (179 atoms): 1,041 s on 16 vCPUs (Intel Xeon).", "HSE06 ground state, with core levels and field gradients, in VASP (179 atoms): 3,061 s on 16 vCPUs (Intel Xeon)."]}